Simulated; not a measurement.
{"formula": "SrAu2Al2", "space_group": "P4/nmm", "property": "Raman spectrum", "method": {"name": "harmonic modes at Γ, from force constants by perturbation theory in r²SCAN", "program": "The DFT code, with our own scripts for the modes and their symmetries", "known_error": "In our tests on 8 metals, half of 23 measured Raman lines were met within 2.1%, but three were 13 to 15% off."}, "notes": ["The lines' areas aren't calculated.", "The k-points can move a metal's low modes far: in our tests a denser mesh raised one by half in one metal, and made a large imaginary one real in another.", "The values leave out spin–orbit coupling.", "The remaining notes are on the crystal's structure and ground state.", "A real form can lie above another if it is made at high pressure or temperature. DFT can also misrank two forms, as r²SCAN puts rutile above anatase, and hcp Co above bcc."], "caution": "Some of these results are doubtful; see the notes after them.", "structure": {"origin_choice": 2, "cell": {"a": 4.486, "c": 10.556}, "sites": [["Sr", "2c", 0.25, 0.25, 0.2491], ["Au", "2a", 0.75, 0.25, 0], ["Au", "2c", 0.25, 0.25, 0.6295], ["Al", "2b", 0.75, 0.25, 0.5], ["Al", "2c", 0.25, 0.25, 0.8753]], "relaxed_in": "r²SCAN", "starting_structure": "a calculated one from the Materials Project"}, "values": {"lines_allowed_by_symmetry": 10, "strongest_line_cm-1": null, "strongest_line_percent_of_area": null, "strongest_line_efficiency_1e-9_per_cm_per_sr": null, "total_efficiency_1e-9_per_cm_per_sr": null, "lines": [{"frequency_cm-1": 47, "symmetry": "Eg", "kinetic_energy_and_motion": "Au 88%"}, {"frequency_cm-1": 68, "symmetry": "B1g", "kinetic_energy_and_motion": "Au 100%"}, {"frequency_cm-1": 71, "symmetry": "Eg", "kinetic_energy_and_motion": "Au 95%"}, {"frequency_cm-1": 94, "symmetry": "A1g", "kinetic_energy_and_motion": "Au 98%"}, {"frequency_cm-1": 103, "symmetry": "Eg", "kinetic_energy_and_motion": "Sr 94%"}, {"frequency_cm-1": 118, "symmetry": "A1g", "kinetic_energy_and_motion": "Sr 100%"}, {"frequency_cm-1": 218, "symmetry": "B1g", "kinetic_energy_and_motion": "Al 100%"}, {"frequency_cm-1": 251, "symmetry": "Eg", "kinetic_energy_and_motion": "Al 93%"}, {"frequency_cm-1": 266, "symmetry": "Eg", "kinetic_energy_and_motion": "Al 90%"}, {"frequency_cm-1": 282, "symmetry": "A1g", "kinetic_energy_and_motion": "Al 98%"}], "optical_modes_by_where_symmetry_allows_them": {"Raman": "3A1g + 2B1g + 5Eg", "infrared": "4A2u + 4Eu"}}, "ground_state": {"method": "r²SCAN", "program": "dft", "energy_above_hull_meV_per_atom": 8, "magnetic_order": "none"}, "notes_on_the_results": {"notes": ["In r²SCAN the crystal has no gap, so any laser would be in resonance.", "A separate calculation of its harmonic spectrum, by frozen waves, found no imaginary mode at its own wavevectors.", "The remaining notes are on the crystal's structure and ground state.", "The crystal lies 8 meV per atom above another structure of this formula, one from OQMD in space group I4/mmm."]}, "run_times": {"this_property": ["r²SCAN DFPT Γ-point phonons with their ground state (10 atoms, 432 k-points): 4.8 min on 16 vCPUs (AMD EPYC)."]}}